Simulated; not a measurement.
{"formula": "NaF", "space_group": "Fm-3m", "property": "an insulator's quasiparticle gap, as photoemission measures it", "method": {"name": "G₀W₀, starting from the crystal as relaxed in r²SCAN", "program": "dft", "settings": {"start": "PBE"}, "as_run": ["G₀W₀ from PBE, by the DFT code, on the structure that r²SCAN relaxed in the DFT code, with the screening's full dependence on frequency and without spin–orbit coupling or phonons."], "by_quantity": ["band gap, least direct gap: G₀W₀ from PBE"], "in_general": "One step of many-body perturbation theory corrects a starting functional's band edges for screened exchange and correlation. Excitons, phonons and spin–orbit coupling, which usually lower absorption edges, are left out. Started from r²SCAN it averaged 0.1 eV above 24 simple solids' measured gaps, and started from HSE06 0.3, scattering by 0.2. From r²SCAN, shallow filled d levels left gaps too narrow, by 1.4 eV in CuCl and 0.5 in ZnO, probably partly because our basis is incomplete. The DFT code calculates the quasiparticle levels. Our own scripts extrapolate them in plane waves and k-points, interpolate the corrections onto the crystal's denser bands, and for heavy atoms may estimate spin–orbit coupling from its effect in r²SCAN.", "caveats": ["One step of GW depends on its start. From PBE it usually leaves gaps too narrow, most with shallow filled d levels, or where it more than doubles PBE's gap."]}, "notes": ["G₀W₀ from PBE, by the DFT code, on the structure that r²SCAN relaxed in the DFT code, with the screening's full dependence on frequency and without spin–orbit coupling or phonons."], "values": {"band_gap_by_G₀W₀_from_PBE_in_eV": 11.37, "least_direct_gap_by_G₀W₀_from_PBE_in_eV": 11.37, "excess_of_the_least_direct_gap_over_the_band_gap_by_G₀W₀_from_PBE_in_eV": 0}, "structure": {"cell": {"a": 4.594}, "sites": [["Na", "4a", 0, 0, 0], ["F", "4b", 0.5, 0.5, 0.5]], "relaxed_in": "r²SCAN", "starting_structure": "a measured one from the Crystallography Open Database"}, "notes_on_the_results": {"notes": ["Band gap by G₀W₀: 11.37 eV, direct, at Γ. Other k-points, in another valley or along a flat band, lie so near an edge in energy that whether the gap is direct is too close to tell. Taken at face value, the valence band is 0.04 eV lower at a point near k = (0.15, 0.15, 0) than at Γ. Here k is in the reciprocal axes of the conventional cell.", "In PBE, G₀W₀'s two edge states lie 6.46 eV apart. With bare exact exchange in place of PBE's exchange and correlation they would lie 18.6 eV apart, so screening takes back 7.2 eV. The quasiparticles' weights Z are 0.81 at the top and 0.90 at the bottom.", "Convergence: 512 k-points, with the screening and the empty bands cut off at 100 eV, give an unconverged 10.57 eV. Extrapolating the mesh, from 128 and 512 points, changes that by −0.01 eV. Extrapolating the basis, by runs with harder PAW files and cutoffs of up to 600 eV on a coarser mesh, changes it by +0.81 eV. The numerical error is about ±0.09 eV, mostly from the basis."], "on_the_method": {"caveats": ["The numerical error is about ±0.09 eV, mostly from the basis."], "uncertainty_of_the_calculation": {"band gap": "0.09 eV"}}}, "run_times": {"this_calculation": ["G₀W₀@PBE quasiparticle energies with their ground state, 6 runs (2 atoms): from 2 s (16 k-points, 63 bands, 100 eV screening cutoff) to 70 s (8×8×8 k-mesh, 63 bands, 100 eV screening cutoff) on 4 vCPUs (AMD EPYC), summing to 2.0 min.", "r²SCAN single point with band energies (2 atoms, 7×7×7 k-mesh, bands at 25 k-points): 1 s on 4 vCPUs (Intel Xeon).", "Together these used 8.2 vCPU-minutes."]}}